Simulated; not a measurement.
{"formula": "La3Si2", "space_group": "P4/mbm", "property": "electron–phonon coupling and superconductivity", "method": {"name": "An attempt at harmonic phonons and their coupling to the electrons by linear response in r²SCAN, without spin–orbit coupling", "program": "dft", "known_error": "In our tests, several metals that have been made had an imaginary phonon in PBEsol, and of the 48 that didn't, three had one in r²SCAN."}, "notes": ["The run wasn't on the structure given, but on the one to which it relaxes again in r²SCAN without moments."], "caution": "The crystal's structure or ground state is in some doubt; see the notes after the results.", "values": {"electron_phonon_coupling_lambda": null, "superconducting_temperature_K": null}, "structure": {"cell": {"a": 7.954, "c": 4.471}, "sites": [["La", "2a", 0, 0, 0], ["La", "4h", 0.1763, 0.6763, 0.5], ["Si", "4g", 0.3915, 0.8915, 0]], "relaxed_in": "r²SCAN", "starting_structure": "a calculated one from the Materials Project"}, "ground_state": {"method": "r²SCAN", "program": "dft", "energy_above_hull_meV_per_atom": 12, "magnetic_order": "ferromagnetic", "kind_of_order_is_decided_in_this_method": false}, "notes_on_the_results": {"notes": ["No value is given. The ground state has moments, which a run in PBEsol didn't keep, and this calculation is of the crystal without them.", "In r²SCAN it has an imaginary harmonic phonon, of 3.3i meV at q = (0, 0, 0.5) in the reciprocal axes of the cell that is given. The crystal may distort, or be held by its atoms' own motion, or the functional may be wrong. A mode this small can also come from too few k-points. In that phonon, La has 100% of the atoms' mean square displacement. That displacement is 84% along c and 16% in the plane of a and b. Of the mean square motion between La and its nearest neighbours (Si), 2% is along the bonds and the rest across them.", "The remaining notes are on the crystal's structure and ground state.", "The magnetic order is undecided, since the lowest states are too close to rank with confidence. DFT often gives a metal weak moments that the real one lacks, so this one's may not be real."]}, "run_times": {"this_property": ["r²SCAN single point, 2 runs (10 atoms): 6 s (45 k-points) and 24 s (350 k-points) on 4 vCPUs (Intel Xeon).", "r²SCAN relaxation (10 atoms, 160 k-points, 4 steps): 11 s on 16 vCPUs (Intel Xeon).", "r²SCAN DFPT electron–phonon coupling with its ground state, Boltzmann resistivity and Eliashberg equations, stopped early after an imaginary phonon (10 atoms, 108 k-points, 4-point q-mesh): 4.5 min on 16 vCPUs (Intel Xeon).", "Together these used 77 vCPU-minutes."]}}